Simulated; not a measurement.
{"material": "amorphous SiO₂/largely crystalline HfO₂ with an oxide layer of 75% Pm and 25% W", "family": "dipole layers between amorphous silica and largely crystalline hafnia", "design": {"dopant": "W", "codopant": "Pm", "share": 75}, "added_cations_1e14_per_cm2": {"Pm": 5.44, "W": 1.81}, "method": "Learned potentials made this structure. NEP89 quenched the two films, and PET-MAD relaxed them, and then, with every mass set to 25 u, melted the middle of the stack at 5000 K, held it at 3200 K for 4.5 ps, cooled it to 1400 K in 9 ps and then to 100 K, and relaxed it. r²SCAN in our DFT code at 500 eV (PAW, Γ point, dipole correction) then relaxed it for up to 12 steps, towards 0.12 eV/Å. Atoms tagged 0 stayed where the potentials put them, and those tagged 2 moved as one body. The undoped stacks' and crystalline oxides' values were calculated beforehand in our DFT code, with the same PAW files. A threshold shift is the vacuum step of a blank, which is the same stack with a layer of HfO₂, less this stack's. The learned potential is poor for open 4f shells, so it melted La in place of Pm, and only the DFT relaxation tells the two apart. There Pm is trivalent, with its 4f electrons held in the core, so their levels are left out of the gap.", "check_against_measurements": "This method missed its check: for six elements, differences between mean shifts were 0.32 V off, where 0.25 was allowed and predicting no change gives 0.44. That supports a large change's direction, and not its size. The other quantities are unchecked. No measured shift was compared for Pm. No measured shift was compared for W.", "limits": "There is no silicon channel, gate metal or fixed charge, and the layer was put at the interface by hand. The potentials have no explicit long-range electrostatics. PET-MAD's energies favour large dipoles more than r²SCAN's do, so it probably exaggerates differences between layers. The slab's free faces can set its gap. The melt's height is fixed by an assumed volume for each oxide, which the added thickness mostly repeats.", "note": "This is one small glass. Its step scatters from glass to glass by 0.6 to 1.2 V, depending on the layer, so only the mean of many is a prediction. A state's shares are as our DFT code divides it among the atoms, and another division would give other shares.", "caution": "Some of these results are doubtful; see the notes after them.", "zero_of_the_shifts": "The blank only adds HfO₂ to HfO₂, which should shift nothing, yet its vacuum step lies 0.26 ± 0.05 V from that of the stack with no layer, for an unknown cause. So the zero of these shifts is unsure by about that much, and those from the blank were mostly more negative than the measured ones.", "threshold_shift_of_all_cells_V": {"mean": -0.418, "standard_error": 0.075, "cells": 128, "mean_from_the_stack_with_no_layer": -0.153}, "r2SCAN": {"vacuum_step_hafnia_less_silica_eV": -0.512, "slab_gap_eV": 3.202, "highest_filled_state_shares": {"O": 0.94, "Si": 0.0, "Hf": 0.04, "Pm": 0.01, "W": 0.0}, "lowest_empty_state_shares": {"O": 0.42, "Si": 0.01, "Hf": 0.0, "Pm": 0.03, "W": 0.54}, "threshold_shift_V": -1.11, "largest_force_left_eV_per_angstrom": 0.096, "dopants": {"Pm": {"effective_coordination_number": 5.66, "oxygen_bond_angstrom": 2.372, "share_of_its_oxygens_on_Si": 0.15, "share_of_its_oxygens_on_Hf": 0.63}, "W": {"effective_coordination_number": 3.89, "oxygen_bond_angstrom": 1.786, "share_of_its_oxygens_on_Si": 0.12, "share_of_its_oxygens_on_Hf": 0.25}}, "Si_O_Si_bridges": 46, "oxygens_on_one_Si": 4, "O_O_bonds": 0}, "structure_from_the_learned_potentials": {"cell_angstrom": [10.5, 10.5, 30.0], "elements": "O Si O Si O O O Si Si Si Si O O O O O O O Si O O O O O O O O Si Si O O O Si Si Si Si O O O O O Si O Si Si O O Si O O O Si Si Si O O Si O O O O O O O O O O Si Si O O Si O O O O Hf O Hf O Hf O O O O O O O Hf O O O O Hf O Hf Hf Hf Hf Hf O O O O O O O O Hf Hf O O O O O O O O Hf Hf O O Hf O Hf O O Hf O Hf O Hf O O Hf O Hf O Hf Hf O Hf O O O O O O O Pm O O W Pm O O Pm W Pm O Pm O O O O O Pm", "tags": "11100011011101111000110011011101001011001111000111100000000100000100000112211211111112122112122122112222121111211122211212222222211211212212112211111111111111111111111", "positions_angstrom": [[8.229, 5.276, 12.196], [3.442, 2.083, 12.268], [6.87, 2.148, 10.37], [8.991, 2.382, 6.501], [5.299, 9.043, 7.401], [9.316, 6.219, 5.416], [2.632, 1.125, 13.224], [10.28, 0.7, 10.968], [4.609, 7.704, 7.984], [1.749, 4.452, 11.437], [6.475, 2.476, 11.909], [3.316, 1.788, 10.684], [9.418, 9.768, 7.763], [10.368, 1.979, 11.943], [7.163, 5.13, 9.777], [1.862, 6.06, 11.53], [4.073, 5.405, 9.875], [3.86, 3.095, 8.289], [1.38, 1.75, 6.86], [6.755, 5.609, 5.408], [3.835, 7.414, 11.974], [4.646, 7.875, 9.568], [10.026, 8.776, 5.414], [5.055, 3.831, 6.149], [5.995, 4.054, 11.943], [9.089, 0.893, 9.867], [8.08, 2.36, 7.855], [4.579, 6.758, 10.711], [9.671, 5.677, 11.597], [9.876, 7.184, 12.157], [10.437, 7.407, 7.613], [7.671, 2.304, 12.959], [5.292, 5.45, 6.082], [2.692, 6.386, 6.432], [2.595, 0.882, 9.581], [8.342, 5.941, 9.041], [6.016, 6.605, 11.444], [9.656, 5.684, 9.975], [0.071, 2.704, 6.774], [8.96, 0.892, 5.797], [1.91, 4.066, 9.869], [2.38, 7.186, 12.594], [0.169, 4.452, 12.054], [0.047, 8.524, 11.551], [9.948, 10.167, 6.265], [8.339, 5.241, 7.6], [8.464, 3.611, 5.582], [7.691, 1.419, 9.158], [1.274, 0.278, 10.409], [1.522, 8.559, 12.238], [5.067, 1.899, 12.554], [4.161, 2.634, 6.767], [5.199, 0.071, 7.916], [8.218, 5.172, 5.982], [0.951, 0.298, 6.262], [2.693, 2.35, 6.095], [10.4, 7.28, 5.982], [2.547, 5.174, 7.526], [3.906, 0.121, 8.894], [10.475, 8.498, 9.945], [8.208, 7.57, 8.882], [5.4, 6.366, 7.448], [3.919, 6.022, 5.398], [6.625, 0.3, 8.623], [1.715, 1.569, 8.424], [2.821, 3.646, 12.355], [4.995, 1.237, 6.789], [9.597, 8.398, 8.613], [3.162, 4.442, 8.853], [3.12, 7.67, 7.326], [1.366, 6.71, 5.581], [6.853, 5.259, 11.352], [4.393, 3.367, 15.778], [1.842, 9.66, 24.598], [1.843, 6.162, 24.602], [6.887, 5.56, 16.442], [4.067, 4.214, 20.545], [1.84, 2.66, 24.598], [5.743, 5.882, 18.003], [0.176, 6.139, 20.925], [4.027, 0.892, 20.424], [2.334, 4.661, 19.674], [2.857, 2.545, 20.823], [4.89, 6.059, 20.838], [8.927, 3.873, 14.677], [4.247, 4.412, 22.588], [8.072, 9.486, 20.313], [9.496, 4.418, 22.587], [2.992, 7.911, 24.173], [5.45, 9.736, 20.812], [0.074, 9.731, 20.907], [9.5, 7.91, 22.589], [10.259, 4.352, 18.975], [2.989, 0.911, 24.17], [6.768, 0.913, 22.785], [1.131, 6.156, 18.996], [0.406, 9.66, 23.068], [5.657, 6.162, 23.072], [4.233, 7.996, 20.412], [6.608, 9.678, 18.847], [9.493, 0.917, 22.586], [1.522, 4.412, 22.784], [9.533, 9.664, 24.536], [9.531, 2.665, 24.538], [0.652, 9.993, 16.444], [9.535, 6.162, 24.544], [5.25, 1.155, 18.663], [8.081, 6.368, 20.708], [9.274, 7.919, 20.543], [8.986, 4.619, 20.546], [6.772, 4.414, 22.782], [4.09, 9.208, 14.492], [0.128, 2.574, 20.997], [3.421, 0.795, 16.09], [4.243, 0.912, 22.588], [7.094, 6.162, 24.601], [4.284, 9.663, 24.546], [9.789, 1.153, 14.528], [6.786, 2.708, 19.056], [8.238, 0.913, 24.17], [2.647, 7.454, 19.272], [4.284, 6.16, 24.541], [8.243, 7.911, 24.172], [1.527, 7.912, 22.782], [2.989, 4.41, 24.172], [7.09, 2.664, 24.599], [6.774, 7.911, 22.784], [5.653, 2.663, 23.072], [7.093, 9.661, 24.599], [9.246, 0.907, 20.461], [7.483, 4.654, 18.935], [5.655, 9.661, 23.073], [7.794, 0.939, 18.924], [5.76, 7.723, 19.02], [0.404, 2.662, 23.069], [7.604, 2.757, 17.031], [8.241, 4.413, 24.171], [1.518, 0.911, 22.781], [1.331, 2.769, 19.38], [0.406, 6.163, 23.072], [5.458, 2.658, 20.887], [3.796, 2.405, 17.407], [4.249, 7.918, 22.591], [4.28, 2.662, 24.54], [7.818, 9.279, 17.386], [10.437, 1.178, 18.823], [0.95, 3.22, 14.334], [5.074, 9.339, 17.206], [4.94, 3.88, 18.607], [1.653, 10.062, 14.485], [10.315, 7.756, 18.847], [8.124, 2.739, 20.602], [9.932, 2.7, 13.684], [9.0, 0.532, 16.82], [2.071, 3.289, 17.415], [2.995, 9.692, 20.463], [6.532, 3.254, 15.037], [4.837, 10.228, 15.714], [2.567, 5.146, 15.725], [2.666, 1.211, 18.79], [9.031, 4.9, 16.976], [4.081, 6.049, 17.083], [0.784, 5.877, 17.033], [2.22, 6.89, 14.126], [9.883, 9.938, 11.974], [6.274, 0.716, 15.305], [1.394, 9.612, 18.729]]}, "structure_after_r2SCAN": {"cell_angstrom": [10.5, 10.5, 30.0], "elements": "O Si O Si O O O Si Si Si Si O O O O O O O Si O O O O O O O O Si Si O O O Si Si Si Si O O O O O Si O Si Si O O Si O O O Si Si Si O O Si O O O O O O O O O O Si Si O O Si O O O O Hf O Hf O Hf O O O O O O O Hf O O O O Hf O Hf Hf Hf Hf Hf O O O O O O O O Hf Hf O O O O O O O O Hf Hf O O Hf O Hf O O Hf O Hf O Hf O O Hf O Hf O Hf Hf O Hf O O O O O O O Pm O O W Pm O O Pm W Pm O Pm O O O O O Pm", "tags": "11100011011101111000110011011101001011001111000111100000000100000100000112211211111112122112122122112222121111211122211212222222211211212212112211111111111111111111111", "positions_angstrom": [[8.209, 5.196, 12.161], [3.39, 2.057, 12.274], [6.854, 2.155, 10.33], [8.991, 2.382, 6.501], [5.299, 9.043, 7.401], [9.316, 6.219, 5.416], [2.545, 1.119, 13.208], [10.264, 0.634, 10.931], [4.609, 7.704, 7.984], [1.723, 4.432, 11.408], [6.425, 2.428, 11.872], [3.265, 1.775, 10.684], [9.418, 9.768, 7.763], [10.322, 1.938, 11.868], [7.129, 5.169, 9.764], [1.81, 6.045, 11.446], [4.076, 5.397, 9.856], [3.86, 3.095, 8.289], [1.38, 1.75, 6.86], [6.755, 5.609, 5.408], [3.762, 7.416, 11.906], [4.683, 7.864, 9.563], [10.026, 8.776, 5.414], [5.055, 3.831, 6.149], [5.961, 4.005, 11.904], [9.067, 0.835, 9.839], [8.08, 2.36, 7.855], [4.569, 6.744, 10.705], [9.647, 5.616, 11.577], [9.802, 7.13, 12.134], [10.437, 7.407, 7.613], [7.622, 2.19, 12.904], [5.292, 5.45, 6.082], [2.692, 6.386, 6.432], [2.58, 0.858, 9.579], [8.342, 5.941, 9.041], [5.973, 6.56, 11.489], [9.652, 5.636, 9.952], [0.071, 2.704, 6.774], [8.96, 0.892, 5.797], [1.905, 4.042, 9.842], [2.368, 7.061, 12.603], [0.156, 4.404, 12.022], [0.026, 8.455, 11.57], [9.948, 10.167, 6.265], [8.339, 5.241, 7.6], [8.464, 3.611, 5.582], [7.689, 1.411, 9.151], [1.259, 0.213, 10.371], [1.447, 8.449, 12.391], [5.02, 1.856, 12.518], [4.161, 2.634, 6.767], [5.199, 0.071, 7.916], [8.218, 5.172, 5.982], [0.951, 0.298, 6.262], [2.693, 2.35, 6.095], [10.4, 7.28, 5.982], [2.547, 5.174, 7.526], [3.906, 0.121, 8.894], [10.486, 8.443, 9.951], [8.208, 7.57, 8.882], [5.4, 6.366, 7.448], [3.919, 6.022, 5.398], [6.625, 0.3, 8.623], [1.715, 1.569, 8.424], [2.794, 3.638, 12.341], [4.995, 1.237, 6.789], [9.597, 8.398, 8.613], [3.162, 4.442, 8.853], [3.12, 7.67, 7.326], [1.366, 6.71, 5.581], [6.82, 5.222, 11.348], [4.326, 2.98, 15.555], [1.777, 9.214, 24.334], [1.778, 5.717, 24.338], [6.754, 5.058, 16.225], [3.981, 3.776, 20.289], [1.775, 2.214, 24.334], [5.632, 5.45, 17.796], [0.101, 5.695, 20.652], [3.968, 0.444, 20.155], [2.249, 4.24, 19.446], [2.795, 2.108, 20.568], [4.81, 5.623, 20.513], [8.844, 3.705, 14.588], [4.182, 3.967, 22.325], [8.007, 9.034, 20.021], [9.431, 3.972, 22.324], [2.928, 7.465, 23.91], [5.383, 9.31, 20.532], [0.012, 9.29, 20.639], [9.435, 7.464, 22.325], [10.174, 3.894, 18.718], [2.924, 0.465, 23.907], [6.703, 0.467, 22.521], [1.066, 5.74, 18.714], [0.342, 9.215, 22.805], [5.592, 5.716, 22.809], [4.158, 7.581, 20.138], [6.572, 9.263, 18.52], [9.428, 0.471, 22.322], [1.457, 3.967, 22.52], [9.468, 9.219, 24.273], [9.466, 2.219, 24.274], [0.626, 9.69, 16.326], [9.47, 5.716, 24.28], [5.201, 0.709, 18.36], [8.006, 5.942, 20.451], [9.211, 7.48, 20.281], [8.925, 4.193, 20.303], [6.707, 3.968, 22.519], [3.966, 9.005, 14.104], [0.062, 2.129, 20.738], [3.384, 0.358, 15.91], [4.178, 0.466, 22.324], [7.029, 5.716, 24.338], [4.219, 9.217, 24.282], [9.816, 1.004, 14.479], [6.734, 2.279, 18.852], [8.174, 0.467, 23.906], [2.546, 7.075, 19.005], [4.219, 5.714, 24.278], [8.178, 7.466, 23.909], [1.462, 7.466, 22.518], [2.924, 3.964, 23.908], [7.026, 2.218, 24.336], [6.709, 7.465, 22.52], [5.588, 2.218, 22.808], [7.028, 9.215, 24.335], [9.168, 0.465, 20.218], [7.412, 4.221, 18.71], [5.59, 9.215, 22.809], [7.736, 0.529, 18.686], [5.664, 7.341, 18.724], [0.339, 2.217, 22.805], [7.711, 2.354, 16.807], [8.176, 3.967, 23.908], [1.453, 0.466, 22.518], [1.274, 2.335, 19.135], [0.341, 5.717, 22.809], [5.394, 2.208, 20.621], [3.745, 2.002, 17.169], [4.184, 7.472, 22.327], [4.216, 2.216, 24.277], [7.834, 8.932, 17.108], [10.368, 0.721, 18.594], [0.888, 3.144, 14.279], [5.171, 8.859, 16.75], [4.879, 3.432, 18.375], [1.665, 9.974, 14.431], [10.261, 7.34, 18.586], [8.058, 2.306, 20.384], [9.891, 2.56, 13.64], [9.043, 0.196, 16.679], [2.02, 2.869, 17.173], [2.92, 9.265, 20.227], [6.511, 2.921, 14.973], [4.821, 9.882, 15.377], [2.477, 4.713, 15.554], [2.595, 0.763, 18.544], [8.922, 4.479, 16.833], [3.948, 5.597, 16.952], [0.688, 5.396, 16.774], [2.276, 6.505, 14.061], [9.868, 9.883, 11.942], [6.203, 0.46, 15.03], [1.29, 9.196, 18.582]]}, "notes_on_the_results": {"known_limit": "Where our DFT code holds a lanthanide's 4f shell in the core, it uses pslibrary's PAW files with an added f projector. That projector was set by agreement with VASP, so a repeat in VASP isn't wholly independent. "}, "run_times": ["melt and quench of 2 cells with the learned potential PET-MAD, 64 runs (167 atoms): 3,200 to 5,192 s each on 4 vCPUs (AMD EPYC, Intel Xeon).", "r²SCAN relaxation in our DFT code, 128 runs (167 atoms): 168 to 844 s each on 16 vCPUs (AMD EPYC, Intel Xeon).", "HSE06 single point in our DFT code, 4 runs (167 atoms): 476 to 1,114 s each on 16 vCPUs (AMD EPYC, Intel Xeon)."]}